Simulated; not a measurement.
{"formula": "KAsO3", "space_group": "P2_12_12_1", "property": "lattice thermal conductivity", "of": {"temperature_K": 600}, "method": {"name": "the phonons' Boltzmann equation with three-phonon, four-phonon and isotope scattering, and wave-like tunnelling between branches, on forces from r²SCAN", "program": "The DFT code, phono3py 4.13 and FourPhonon 1.3, with our own scripts for the force constants", "known_error": "In our tests near 300 K, some in PBEsol, crystals that were too anharmonic for this method or had imaginary modes came out at 0.3 to 4 times the measured value."}, "notes": ["The crystal is taken as perfectly ordered, and any mixing of its elements on one kind of site, as in a solid solution, would usually lower the conductivity, and greatly if their masses differ widely.", "An element's sites are numbered in the order in which the structure lists them.", "Wavevectors q are in the reciprocal axes of the conventional cell.", "The remaining notes are on the crystal's structure and ground state.", "A real form can lie above another if it is made at high pressure or temperature. DFT can also misrank two forms, as r²SCAN puts rutile above anatase, and hcp Co above bcc.", "The gap in r²SCAN is typically 20 to 30% too narrow, by our tests."], "caution": "Some of these results are doubtful; see the notes after them.", "values": {"conductivity_W_per_m_K": null}, "structure": {"cell": {"a": 4.601, "b": 5.917, "c": 12.908}, "sites": [["K", "4a", 0.2109, 0.1836, 0.141], ["As", "4a", 0.1623, 0.809, 0.922], ["O", "4a", 0.2117, 0.2794, 0.5459], ["O", "4a", 0.2218, 0.0802, 0.9081], ["O", "4a", 0.2314, 0.6216, 0.832]], "relaxed_in": "r²SCAN", "starting_structure": "a calculated one from the Materials Project"}, "ground_state": {"method": "r²SCAN", "program": "dft", "energy_above_hull_meV_per_atom": 10, "magnetic_order": "none"}, "notes_on_the_results": {"notes": ["The conductivity isn't settled, since at 600 K the calculated widths of its phonons are on average 48.3% of their frequencies, counting none as over 100%, and we trust this perturbation theory only up to 8%. Without four-phonon scattering, whose calculated rates are unsure once they are so high, the mean width would be 15.1%. The fitted force constants give no imaginary phonon.", "The solution itself came to 1.03 W/(m K), as a mean over directions. That and the figures below may be far off, and count as no values. In our tests, crystals that were too anharmonic mostly came out at 0.4 to 0.9 times their measured conductivities, but CuI at 4 times. The force constants were fitted to the forces in 70 randomly displaced supercells, with Born charges found by perturbation theory with r²SCAN.", "By direction, the solution came to 0.68 W/(m K) along a, 1.49 along b and 0.92 along c.", "The heat capacity is 2.16 MJ/(m³ K). In displacements as large as classical thermal motion's, the cubic forces are 24% of the harmonic ones. The strongest bonds set that figure, which says little of a loosely held atom. Over all the modes, most of which carry little heat, the phonons' widths are on average 48.3% of their frequencies, and would be 15.1% without four-phonon scattering. Four-phonon collisions make 60% of the scattering of those that carry the heat.", "Half of the heat is carried by phonons below 364 cm⁻¹, and nine tenths below 726, in a spectrum that reaches 986 and whose widest gap runs from 597 to 695. Half is carried by free paths of over 0.38 nm, in modes that hold 3.0% of the heat capacity. Half is carried by phonons that are faster than 1.9 km/s, and half by those that live longer than 0.19 ps. These medians follow whichever modes still carry the heat, so more scattering can raise them. Those figures are of the mean over directions. In the worst one, half of the heat is carried by modes that hold 2.6% of the heat capacity, and the carriers' velocities have a median component that way of 2.0 km/s, and their lifetimes a median of 0.19 ps. In the best, those are 0.54%, 1.3 km/s and 0.18 ps.", "By frequency, in steps of 100 cm⁻¹ from zero, the shares of the heat are 31, 7, 4, 12, 4, 29, 0 and 10%, with 3% above 800. By branch, counted from the lowest at each wavevector, the first 6 carry 10, 7, 6, 3, 2 and 1%, and the other 54 together 72%.", "These are the 8 modes with the largest shares of the heat on this mesh of 297 wavevectors, each with its number of equivalent wavevectors, its frequency, speed and lifetime, and their joint share: branch 1 at q = (1/11, 0, 0), ×2, 12 cm⁻¹, 2.1 km/s, 7.0 ps, 4.3%; branch 3 at q = (0, 1/9, 0), ×2, 22 cm⁻¹, 3.2 km/s, 1.9 ps, 2.5%; branch 1 at q = (1/11, 0, 1/3), ×4, 19 cm⁻¹, 2.2 km/s, 1.4 ps, 2.2%; branch 2 at q = (0, 0, 1/3), ×2, 15 cm⁻¹, 1.6 km/s, 3.4 ps, 1.9%; branch 3 at q = (1/11, 0, 1/3), ×4, 26 cm⁻¹, 2.1 km/s, 1.2 ps, 1.6%; branch 4 at q = (1/11, 0, 0), ×2, 30 cm⁻¹, 4.4 km/s, 0.50 ps, 1.4%; branch 1 at q = (0, 0, 1/3), ×2, 10 cm⁻¹, 1.2 km/s, 4.2 ps, 1.4%; branch 2 at q = (0, 1/9, 0), ×2, 15 cm⁻¹, 2.4 km/s, 1.4 ps, 1.1%. The modes nearest Γ also stand for the longer waves that the mesh misses, so their shares, and those of the lowest frequencies, depend on the mesh. The four-phonon rates are sampled at random, so the lifetime and share of a mode that is scattered mostly that way can be far off.", "It would be 30% higher without four-phonon scattering, the same with one isotope of each element, and the same by relaxation times, which treat every collision as resisting the flow. Tunnelling between modes gives 91% of it, or 0.94 W/(m K), which is left out of the shares of the heat above. In grains of 100 nm, whose walls scatter every phonon, it is 1.03 W/(m K), or 100% as much. That includes 0.94 W/(m K) of tunnelling, which was calculated again with the walls' scattering added to the modes' widths. Of the heat in those grains, tunnelling aside, half is carried below 368 cm⁻¹ and nine tenths below 728, and the lowest three branches carry 22%. With tunnelling, the conductivity within such a grain is 0.68 W/(m K) along a, 1.49 along b and 0.92 along c. Tunnelling isn't calculated again for the mean values without four-phonon scattering and with one isotope of each element, but is held at 0.94 W/(m K).", "By the fitted force constants, the lowest optical mode at Γ is 23 cm⁻¹, moving the atoms mostly along b, with 49% of its kinetic energy on As, 30% on O (12% on O1 and 10% on O2) and 21% on K; and the lowest mode of the waves that double the cell, at q = (0, 0, 1/2), is 15 cm⁻¹, moving the atoms mostly along b, with 48% of its kinetic energy on As, 30% on O (12% on O1) and 22% on K. Under 40 cm⁻¹ the fit can be off by tens of cm⁻¹, and can hide a weak instability. A mode can be low because its atoms are heavy, so these shares needn't show which atom is held most loosely.", "At 600 K its phonons are strongly damped. Heat then also shifts their frequencies, which is left out, and can change the value by a third or more. The widths and the four-phonon share may be too high, and the conductivity too low, since the crystal has stiff bonds, with phonons up to 986 cm⁻¹, and where such bonds swing, as in a molecular ion, this method can overstate four-phonon scattering.", "A separate calculation of its harmonic spectrum, by frozen waves, found no imaginary mode at its own wavevectors.", "The remaining notes are on the crystal's structure and ground state.", "The crystal lies 10 meV per atom above another structure of this formula, a measured one (COD 4511758) in space group Pbcn."]}, "run_times": {"this_property": ["Drawing of randomly displaced supercells: 2 s on 4 vCPUs (AMD EPYC).", "r²SCAN single point, 52 runs: from 9 s (100 atoms, 2 k-points) to 49 s (100 atoms, 6 k-points) on 16 vCPUs (Intel Xeon), summing to 14 min.", "r²SCAN single point, 22 runs: from 26 s (60 atoms, 3 k-points) to 38 s (80 atoms, 2 k-points) on 4 vCPUs (Intel Xeon), summing to 12 min.", "r²SCAN DFPT permittivity and Born charges with their ground state (20 atoms, 24 k-points, further k-points of its own for the field's response): 38 s on 4 vCPUs (Intel Xeon 6975P-C).", "phono3py and FourPhonon, phonon Boltzmann transport with three-phonon scattering and randomly sampled four-phonon processes, after a fit of force constants to given forces (20 atoms, 297 three-phonon q-points): 6.2 min on 16 vCPUs (AMD EPYC).", "Together these used 6.2 vCPU-hours."]}}